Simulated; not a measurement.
{"formula": "LaCuAu3", "space_group": "Cmcm", "property": "orbital make-up of the electronic states", "method": {"name": "r²SCAN, with Löwdin's projections of the states", "program": "our DFT code", "known_error": "In our tests on 61 crystals, our DFT code and VASP agreed within 0.05 eV on a centre and 1 point on a share nine times in ten, but another choice of orbitals often changes a share by 10 to 60% of itself, and typically moves a centre by 0.1 eV, or by 0.3 for an early metal's d and 0.7 for a metal's p."}, "notes": ["Our DFT code projects the states on free atoms' orbitals, made orthogonal by Löwdin's method, and our own script averages over energy, so counts and shares are approximate.", "A shell's centre is the mean energy of the middle 80% of its filled states, over all its element's atoms, and its marks are the means around their 10% and 90% points. Its count includes its share of the bonds, so a formally empty shell has one too.", "Energies are from the Fermi level, and states are counted down to −12 eV, or −17 for La 5d. A shell may have gaps between its marks, so its centre is a mean and needn't be a level. Weight in a distant band can pull a mark far out, and the centre too.", "Densities of states are of both spins, and are converged to about 5%, except beside narrow peaks and in dips. Those at the Fermi level are averaged over about 0.1 eV, so beside a steep edge they take in its tail.", "The d shell of La is wide enough to take in part of the neighbours' states, so its weight in the filled states and at the Fermi level can be too high.", "The f shell of La is empty in the free atom, so its count is mixed in from other states, and its weight in the filled states and at the Fermi level depends much on the projection.", "These states are calculated without spin–orbit coupling, which would split Au 5d."], "caution": "Some of these results are doubtful; see the notes after them.", "structure": {"cell": {"a": 6.644, "b": 10.504, "c": 6.008}, "sites": [["La", "4c", 0, 0.2231, 0.25], ["Cu", "4c", 0, 0.9189, 0.25], ["Au", "4c", 0, 0.6824, 0.25], ["Au", "8e", 0.2847, 0, 0]], "relaxed_in": "r²SCAN", "starting_structure": "a calculated one from the Alexandria database"}, "values": {"filled_shells": {"La 5d": {"electrons_per_atom": 2.1, "centre_eV": -3.06, "lower_mark_eV": -6.3, "upper_mark_eV": -0.3}, "La 4f": {"electrons_per_atom": 0.2, "centre_eV": -2.5, "lower_mark_eV": -5.6, "upper_mark_eV": -0.2}, "Cu 3d": {"electrons_per_atom": 9.8, "centre_eV": -2.64, "lower_mark_eV": -4.6, "upper_mark_eV": -1.8}, "Au 5d": {"electrons_per_atom": 9.7, "centre_eV": -4.78, "lower_mark_eV": -6.2, "upper_mark_eV": -2.9}}, "states_at_the_fermi_level_per_eV_per_atom": 0.38, "mean_states_per_eV_per_atom_in_ranges_from_the_fermi_level": {"−1.5 to 0 eV": 0.37, "−0.3 to 0 eV": 0.39, "0 to 0.3 eV": 0.55, "0 to 1.5 eV": 0.72}, "shares_at_the_fermi_level_percent": {"La 5d": 38, "Au 5d": 10, "La 4f": 5, "Cu 3d": 4, "the rest": 43}, "states_at_the_fermi_level_per_eV_per_atom_of_its_element": {"La 5d": 0.73, "La 4f": 0.099, "Cu 3d": 0.079, "Au 5d": 0.061}}, "ground_state": {"method": "r²SCAN", "program": "our DFT code", "energy_above_hull_meV_per_atom": 100, "magnetic_order": "none"}, "notes_on_the_results": {"notes": ["Within 1.5 eV of the Fermi level the density of states, per eV and atom and averaged over about 0.1 eV, is highest (1.49) at the upper end of that range. Within 1.5 eV of the Fermi level it is lowest (0.26) at −0.90 eV.", "The rest of the states lies in shells that aren't named, such as most elements' outer s, or in no orbital, as between the atoms. At the Fermi level it is so large that the named shells are a poor description. Most metals' empty p shells aren't projected on, so their neighbours' counts and shares take in part of that weight."]}, "run_times": {"this_property": ["Our DFT code, r²SCAN single point with density of states (10 atoms, 294 k-points, 1,584-point k-mesh for the density of states): 31 s on 16 vCPUs (AMD EPYC)."]}}